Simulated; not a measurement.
{"formula": "Sr2TmTaO6", "space_group": "P2_1/c", "property": "band gap", "method": {"name": "HSE06, without phonons or spin–orbit coupling, but for the values that name the coupling", "program": "our DFT code"}, "notes": ["HSE06's band edges were sought on its k-mesh, at points where the ground state's bands lie at or near their edges, and where its own levels pointed to a narrower gap. So a place that symmetry doesn't fix is usually taken from those bands, and is only rough.", "Real 4f levels can lie within the gap, and absorb light below it.", "Coordinates of k are in the reciprocal axes of the conventional cell.", "The remaining notes are on the crystal's structure and ground state.", "Tm is calculated as trivalent, with its 4f electrons held in the core, so their moment and levels are left out. Its PAW file is pslibrary's, regenerated with an added f projector that was set by agreement with VASP.", "Tm's empty 4f level may really lie below the conduction band, and narrow the gap.", "The ground state's values with spin–orbit coupling are our DFT code's without it, plus the changes that VASP finds in r²SCAN, since our DFT code can't add it with our PAW files that hold 4f electrons in the core."], "caution": "The crystal's structure or ground state is in some doubt; see the notes after the results.", "values": {"band_gap_eV": 5.51, "gap_type": "indirect", "valence_top_at": "near k = (0.46, 0.46, −0.46)", "conduction_bottom_at": "Γ", "least_direct_gap_eV": 5.56, "least_direct_gap_at": "Γ", "band_gap_with_spin_orbit_eV": 5.41, "least_direct_gap_with_spin_orbit_eV": 5.45}, "structure": {"cell": {"a": 5.78, "b": 5.832, "c": 10.015, "beta": 125.1}, "sites": [["Sr", "4e", 0.2569, 0.0323, 0.7498], ["Tm", "2a", 0, 0, 0], ["Ta", "2d", 0.5, 0, 0.5], ["O", "4e", 0.188, 0.0195, 0.263], ["O", "4e", 0.2655, 0.7021, 0.0384], ["O", "4e", 0.3409, 0.2262, 0.0409]], "relaxed_in": "r²SCAN", "starting_structure": "a measured one from the Crystallography Open Database"}, "ground_state": {"method": "r²SCAN", "program": "our DFT code", "energy_above_hull_meV_per_atom": 0, "band_gap_eV": 4.45, "band_gap_with_spin_orbit_eV": 4.36, "magnetic_order_without_4f_moments": "none"}, "notes_on_the_results": {"notes": ["The gap with spin–orbit coupling is HSE06's, less the 0.10 eV that the coupling takes from the gap in VASP's r²SCAN on this structure. That is only an estimate. The least direct gap with it is estimated in the same way. The coupling can't be added in our DFT code, since our PAW files with 4f electrons in the core are only scalar-relativistic.", "The remaining notes are on the crystal's structure and ground state.", "Learned potentials relaxed some other structures of this formula and put them higher, and DFT didn't calculate them, so one may still be lower."], "on_the_method": {"known_error": "In our tests on 35 oxides of early transition metals to which it gave over 4 eV, HSE06's gap was always wider than the measured one, mostly an edge of absorption, by 1.0 eV on average."}}, "run_times": {"this_property": ["Our DFT code, HSE06 single point with band energies (20 atoms, 24 k-points, bands at 7 k-points): 2.3 min on 16 vCPUs (AMD EPYC)."]}}